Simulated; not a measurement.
{"film": "amorphous InGaZnO₄ (cooled at 3 K/ps)", "defect": "an oxygen vacancy", "method": "Plane-wave PAW DFT in VASP 6.6.1, with the potentials In_d, Ga_d_GW, Zn, O and H, at 450 eV, in a periodic amorphous cell of about 72 metal atoms, made self-consistent at the one k-point (¼, ¼, ¼). Each run begins with a rough one in PBEsol, which in a charged cell gives a BRMIX warning, as it starts from neutral atoms. Every run is a single point at a structure that r²SCAN relaxed in our DFT code, in a cell that a learned potential had quenched. A defect's structure is a minimum from a search about one site. It needn't be the lowest there, nor its charge the stable one. The cell has one defect for about 100 O, and a uniform background cancels any charge. Its O are matched to the perfect film's by the least movement, which also names any vacant site, and a distance from the defect is from the nearest of that site and its H. r²SCAN and LAK are meta-GGAs, and HSE06 is a screened hybrid. A quadrupole coupling, as NMR sees it, is C_Q = eQV_zz/h, where V_zz is the largest principal value in size of the electric field gradient at the nucleus, with the atoms at rest and no spin. η is that tensor's asymmetry, from 0 to 1, and near 1 the sign of C_Q means little. Q is 2.85783 for ²H, −25.58 for ¹⁷O, 772 for ¹¹⁵In, 107 for ⁷¹Ga and 122 for ⁶⁷Zn, in mb (Pyykkö, Mol. Phys. 116, 1328, 2018), the last good to 8%. The cores are frozen, so their polarisation is left out. The atoms described are any H, any hydroxyl's O, the nearest metal to any H on metal and, where electrons are trapped, the nearby metal or pair of metals whose spheres gain most s electrons in r²SCAN. Beside an H, those must also match the metals that hold the electrons in our DFT code. If that leaves no O or no metal, the most changed one is added, which is that within 4 Å whose 1s level the defect moves most, up or down. In, Ga and Zn count as bonded to O within 2.65, 2.35 and 2.5 Å, and to H within 2.45, 2.2 and 2.25, and H to O within 1.3.", "film's_making": "The film is modelled by 8 cubic, periodic and stoichiometric cells of 168 atoms, with no surface and no hydrogen of their own. A learned potential cooled each from a melt, at 3 K/ps from 1,900 to 700 K, at no pressure. r²SCAN relaxed the cells to zero pressure, though a cube keeps a shear stress of about 1 GPa, and aged them: it put a vacancy (neutral, and +2) or a proton at each O, or a hydride beside each metal atom, relaxed, undid that and relaxed again, and kept any form that was over 0.04 eV lower with no O–O or metal–metal bond. A wider search can still find lower ones. A sputtered or ALD film isn't made so, and its structure may differ.", "known_errors": "Against PySCF's r²SCAN with all electrons in 11 small molecules, the gradients at In, Ga and Zn were on average 10 to 12% too small with the usual potentials, and 2 to 4% with semicore ones, which free the next s and p shells. With either they were about 4% too small at O, and 3% too large at H. In four cells of amorphous InGaZnO₄, semicore potentials raised In's by 10%, Ga's by 9% and Zn's by 4%. No value here is corrected for that. In five defects' cells with the usual potentials, a cutoff of 600 eV or four k-points moved an element's in r²SCAN by under 1% on average. No larger cell was tried, and no second code has repeated a film.", "lab_check": "Against seven measured couplings of Zn, Ga and O in crystalline oxides and hydroxides, r²SCAN's median miss was 20%, which misses our bar of 15%, LAK's 20% and HSE06's 18%. r²SCAN's were 20 to 26% too small at three Ga, 43% at the one Zn, and up to 17% too large at three O. With semicore potentials, which we tried afterwards, its median miss was 18%. We found none at In or H, or in a film.", "series": "Quadrupole couplings: oxygen vacancies in amorphous InGaZnO₄ (cooled at 3 K/ps)", "cell": {"name": "cell 6, site 120", "atoms_with_no_defect": "In24 Ga24 Zn24 O96", "side_Å": 12.9, "film's_density_g/cm³": 5.88}, "charge": "0", "metals_about_the_vacant_site_in_the_perfect_film": "In2Ga", "atoms_within_4_Å_of_the_defect_or_described_below,_by_their_numbers_in_this_cell,_xyz_in_Å": "the vacant site: 0.00 0.00 0.00; In 3: -1.07 0.18 -0.90; In 5: 0.36 -2.26 0.03; O 75: 0.36 -1.31 1.98; Ga 43: 0.61 0.50 2.31; O 122: 2.15 0.93 1.51; O 82: -1.15 -2.01 -1.56; O 118: -2.92 -0.64 0.02; O 119: -1.07 1.13 2.68; In 15: 2.25 2.14 -0.27; O 150: 2.21 -1.94 -1.06; O 116: -1.64 2.03 -1.80; Zn 61: -2.71 0.23 1.73; O 74: 0.45 3.13 0.84; O 141: 2.39 0.90 -2.07; Zn 67: -1.24 2.86 1.71; Ga 45: -1.06 -2.06 2.99; O 99: -2.98 2.20 0.88", "about_this_form": ["In r²SCAN this form's highest filled level lies 0.3 to 0.7 eV under the conduction edge. "], "nuclei": [{"nucleus": "¹⁷O of atom 75", "is": "the most changed O within 4 Å", "neighbours_(and_how_many_O_each_metal_has)": "Ga at 1.86 Å (4 O), Ga at 1.89 Å (4 O), In at 2.17 Å (4 O)", "from_the_defect_Å": 2.4, "in_the_perfect_film": "Ga at 1.87 Å (4 O), Ga at 1.88 Å (4 O), In at 2.21 Å (5 O)", "moved_from_there_Å": 0.3, "in_the_perfect_film_in_r²SCAN": {"C_Q_MHz": 2.87, "η": 0.38}, "C_Q_MHz": {"r²SCAN": 4.3, "LAK": 4.03, "HSE06": 4.55}, "η": {"r²SCAN": 0.45, "LAK": 0.45, "HSE06": 0.45}}, {"nucleus": "¹¹⁵In of atom 3", "is": "a metal with a share of the trapped electrons", "neighbours": "O at 2.14, 2.22 and 2.29 Å; nearest metal In at 2.98 Å", "from_the_defect_Å": 1.41, "in_the_perfect_film": "O at 2.05, 2.11, 2.14, 2.14 and 2.37 Å; nearest metal Ga at 3.15 Å", "moved_from_there_Å": 0.72, "s_electrons_gained_in_r²SCAN": 0.27, "in_the_perfect_film_in_r²SCAN": {"C_Q_MHz": -259, "η": 0.7}, "C_Q_MHz": {"r²SCAN": 319, "LAK": 319, "HSE06": 329}, "η": {"r²SCAN": 0.4, "LAK": 0.4, "HSE06": 0.43}}], "other_atoms_within_4_Å": {"columns": "the atom (and its neighbours), its distance from the defect in Å, C_Q in MHz in the perfect film in r²SCAN, the same here in r²SCAN, LAK and HSE06, and η here in r²SCAN", "rows": ["In 5 (4 O, was 5 O) 2.29 -248 -183 -183 -192 0.66", "Ga 43 (4 O) 2.44 -22.6 -28.6 -28.7 -29.7 0.82", "O 122 (In2Ga) 2.79 4.01 5.13 4.76 5.41 0.20", "O 82 (In3Ga) 2.79 2.55 4.06 3.89 4.21 0.05", "O 118 (InGaZn) 2.98 4.11 -4.23 -3.97 -4.38 0.80", "O 119 (Ga2Zn2) 3.10 -1.88 2.60 2.55 2.67 0.48", "In 15 (6 O, was 7 O) 3.11 -191 -164 -161 -172 0.90", "O 150 (InGaZn2) 3.13 4.47 4.72 4.53 4.85 0.54", "O 116 (InGa2) 3.18 5.48 4.79 4.44 5.00 0.24", "Zn 61 (5 O) 3.22 17.6 -17.3 -17.5 -18.0 0.81", "O 74 (InGaZn2) 3.27 2.91 3.07 2.93 3.17 0.41", "O 141 (InGaZn2) 3.28 -2.23 -2.08 -1.98 -2.20 0.65", "Zn 67 (4 O) 3.55 20.4 18.0 18.4 18.6 0.85", "Ga 45 (4 O) 3.78 22.0 19.1 19.3 19.9 0.75", "O 99 (InGaZn2) 3.80 -3.44 3.58 3.43 3.70 0.93"]}, "run_times": ["r²SCAN ground state, with core levels and field gradients, in VASP, 2 runs (167 to 168 atoms): 799 to 939 s each on 16 vCPUs (AMD EPYC).", "LAK ground state, with core levels and field gradients, in VASP (167 atoms): 1,039 s on 16 vCPUs (AMD EPYC).", "HSE06 ground state, with core levels and field gradients, in VASP (167 atoms): 3,816 s on 16 vCPUs (Intel Xeon)."]}